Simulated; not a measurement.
{"material": "amorphous In₃₅Sn₃₃Zn₃₂ oxide", "family": "amorphous oxide semiconductors", "design": {"base": "In", "second": "Zn", "second_percent": 32, "third": "Sn", "third_percent": 33, "fourth": null, "fourth_percent": 0}, "nominal_atomic_percent": {"In": 13.97, "O": 60.08, "Sn": 13.17, "Zn": 12.77}, "method": "One cell of this glass, which learned potentials quenched from the melt and DFT then relaxed. One cell's values scatter about the glass's. Springs kept the hot anions from pairing. So fast a quench leaves more disorder than a real glass has, and the composition may really crystallise or unmix. VASP then calculated the cells in r²SCAN+rVV10 at one k-point, without spin. A cell counts as relaxed if no force is over 0.15 eV/Å. A learned potential proposes how the ions follow a strain or a field, and directions in which it slides are pinned. That can leave one cell's modulus a fifth too high. The moduli are Voigt's averages, an upper bound. Neighbours are counted within 1.32 times the cation's usual distance to its three nearest anions, and their means are over the cations. The mean bond length averages each kind of bond's median. The formation energy is from the elements' crystals and molecules, whose runs had their own cutoff and k-meshes, with no correction. The electrons' responses are plain r²SCAN's. ε∞ is from our DFT code, by perturbation theory on a 3×3×3 mesh, with the cells as VASP had relaxed them. The ions' part of κ is VASP's, with Born charges from a finite field at one k-point. The spectrum is VASP's, of independent electrons on a 3×3×3 mesh, with the empty bands raised by HSE06's shift. Tauc's line is fitted where α is 30,000 to 200,000 per cm, and no gap is given where it ends well below the cells' lowest transitions. The index is at 633 nm, from our DFT code's ε∞, with that spectrum's dispersion.", "check_against_measurements": {"summary": "Against measurements on dense films and bulk glasses of oxides and oxynitrides, this method's mean error, and its root-mean-square error in a change, were: density 1% low and 5% (45 cases); Young's modulus 18% low and 21% (29 cases); index 1% high and 3% (34 cases); dielectric constant κ 3% low and 37% (76 cases); Tauc gap 13% low and 23% (31 cases, and 1 with no value). Over amorphous materials of all sorts, they were 1% high and 2% for 50 bond lengths, and 1% high and 13% for 53 coordination numbers. No formation energy or thermal conductivity was compared. Those cases had ε∞ from VASP's finite field at one k-point, so the index and κ with our DFT code's ε∞ haven't been compared with measurements.", "properties": {"density": {"bar": "met", "least_change_taken_as_resolved": "12%"}, "Young's modulus": {"bar": "missed, with an error in a change of 21% (23% among films), against a bar of 11% and 64% for predicting no change", "least_change_taken_as_resolved": "26%"}, "refractive index": {"bar": "missed, with an error in a change of 4.1% among films, against a bar of 3.5% and 19% for predicting no change", "least_change_taken_as_resolved": "7%"}, "dielectric constant κ": {"bar": "missed, with an error in a change of 37% (45% among films), against a bar of 15% and 90% for predicting no change", "least_change_taken_as_resolved": "57%"}, "mean bond length": {"bar": "missed, with an error in a change of 2.7% among films, against a bar of 2% and 22% for predicting no change", "least_change_taken_as_resolved": "4%"}, "mean coordination number": {"bar": "missed, with an error in a change of 13% (15% among films), against a bar of 10% and 69% for predicting no change", "least_change_taken_as_resolved": "17%"}}}, "atoms_in_the_cell": {"In": 14, "O": 59, "Sn": 13, "Zn": 12}, "density_g_per_cm3": 6.4, "youngs_modulus_gpa": 104.413, "mean_coordination": 5.154, "mean_bond_length_angstrom": 2.07, "formation_energy_ev_per_atom": -1.709, "static_dielectric_constant": 17.659, "refractive_index": 2.176, "bulk_modulus_gpa": 103.707, "shear_modulus_gpa": 39.188, "electronic_dielectric_constant": 4.454, "hse06_gap_between_levels_at_gamma_ev": 1.783, "failures": [], "structure_from_the_learned_potential": {"cubic_cell_side_angstrom": 10.833, "positions_angstrom": {"In": [[6.939, 3.22, 6.655], [2.843, 8.054, 3.601], [6.751, 0.245, 5.149], [0.759, 8.529, 0.636], [9.817, 0.288, 0.688], [8.411, 2.461, 3.176], [5.371, 0.078, 2.3], [9.931, 4.913, 7.545], [5.396, 3.288, 1.47], [4.637, 3.939, 9.148], [4.306, 2.937, 4.46], [2.008, 2.556, 7.424], [8.618, 6.052, 0.617], [2.352, 0.593, 1.637]], "O": [[8.958, 0.324, 7.348], [6.068, 4.0, 4.93], [2.375, 10.001, 0.12], [10.525, 9.892, 9.894], [5.345, 7.176, 6.925], [2.402, 1.526, 3.734], [8.291, 9.916, 1.474], [5.346, 9.996, 0.302], [6.186, 1.009, 7.158], [0.807, 4.386, 6.446], [7.306, 7.169, 4.453], [7.328, 0.603, 9.797], [7.95, 1.93, 5.228], [1.428, 4.988, 0.566], [6.623, 5.025, 1.939], [1.403, 9.452, 4.713], [4.844, 0.904, 4.576], [10.369, 6.749, 5.331], [0.938, 4.409, 3.214], [4.008, 8.938, 5.248], [2.237, 7.547, 10.258], [2.192, 7.319, 6.945], [6.425, 9.656, 3.6], [0.037, 6.306, 8.696], [8.776, 2.063, 1.164], [0.356, 1.485, 7.098], [3.38, 3.608, 6.182], [2.834, 0.668, 6.624], [5.007, 7.337, 9.903], [6.036, 4.65, 7.876], [3.84, 2.045, 8.944], [8.947, 4.414, 3.82], [9.868, 7.548, 0.018], [9.162, 6.831, 2.49], [4.299, 4.747, 0.209], [3.438, 9.986, 2.856], [3.904, 6.899, 1.967], [3.787, 3.888, 2.725], [7.031, 5.82, 10.151], [6.424, 1.915, 2.704], [8.57, 3.345, 8.024], [9.158, 9.2, 4.335], [8.263, 6.361, 7.211], [6.261, 2.906, 10.347], [10.175, 1.361, 3.961], [1.196, 7.061, 2.53], [9.399, 4.273, 10.643], [0.871, 2.054, 1.398], [10.118, 1.76, 9.874], [6.884, 7.678, 1.323], [4.339, 9.658, 8.437], [4.234, 1.471, 1.107], [7.127, 9.295, 6.31], [7.521, 8.57, 9.022], [2.898, 6.074, 4.408], [1.224, 3.727, 9.115], [0.431, 10.182, 1.946], [3.218, 5.294, 8.267], [10.042, 8.695, 7.182]], "Sn": [[2.524, 5.449, 6.281], [10.436, 5.815, 3.604], [6.547, 6.619, 8.372], [7.376, 10.375, 8.08], [3.833, 8.923, 10.22], [1.748, 5.768, 9.508], [8.721, 7.902, 5.908], [8.224, 2.595, 10.004], [7.96, 8.488, 2.858], [2.536, 5.377, 2.308], [0.32, 3.29, 10.828], [3.041, 10.762, 4.822], [5.492, 6.306, 0.765]], "Zn": [[7.104, 5.242, 3.863], [0.785, 2.515, 3.422], [3.8, 8.315, 7.171], [7.163, 9.207, 0.026], [5.769, 8.099, 5.257], [9.869, 8.137, 9.024], [0.772, 8.29, 6.179], [9.73, 1.44, 5.938], [4.356, 0.628, 7.708], [10.572, 0.321, 8.458], [10.684, 10.276, 3.797], [5.264, 1.081, 10.248]]}}, "structure_relaxed_by_dft": {"cubic_cell_side_angstrom": 10.818, "positions_angstrom": {"In": [[6.925, 3.212, 6.651], [2.835, 8.04, 3.592], [6.748, 0.247, 5.14], [0.745, 8.528, 0.611], [9.809, 0.302, 0.696], [8.395, 2.467, 3.17], [5.36, 0.071, 2.298], [9.911, 4.935, 7.478], [5.393, 3.281, 1.47], [4.617, 3.922, 9.141], [4.304, 2.925, 4.457], [1.991, 2.544, 7.398], [8.605, 6.028, 0.629], [2.345, 0.595, 1.626]], "O": [[8.921, 0.333, 7.349], [6.054, 4.0, 4.929], [2.374, 10.017, 0.083], [10.498, 9.876, 9.894], [5.32, 7.151, 6.905], [2.395, 1.528, 3.723], [8.293, 9.898, 1.477], [5.344, 9.972, 0.309], [6.174, 1.024, 7.147], [0.826, 4.383, 6.425], [7.294, 7.157, 4.454], [7.313, 0.599, 9.792], [7.934, 1.938, 5.217], [1.42, 4.982, 0.566], [6.633, 5.012, 1.933], [1.399, 9.435, 4.711], [4.837, 0.891, 4.57], [10.342, 6.731, 5.352], [0.937, 4.399, 3.206], [3.998, 8.926, 5.233], [2.24, 7.54, 10.253], [2.194, 7.312, 6.942], [6.416, 9.638, 3.598], [0.044, 6.288, 8.669], [8.741, 2.06, 1.159], [0.358, 1.452, 7.067], [3.391, 3.593, 6.186], [2.833, 0.665, 6.611], [5.0, 7.327, 9.886], [6.018, 4.639, 7.867], [3.828, 2.023, 8.952], [8.947, 4.41, 3.833], [9.856, 7.512, 0.017], [9.152, 6.827, 2.496], [4.284, 4.747, 0.219], [3.425, 9.964, 2.838], [3.904, 6.893, 1.966], [3.791, 3.886, 2.726], [7.022, 5.81, 10.138], [6.414, 1.906, 2.711], [8.564, 3.363, 8.001], [9.141, 9.191, 4.335], [8.241, 6.365, 7.205], [6.254, 2.914, 10.329], [10.147, 1.354, 3.939], [1.188, 7.045, 2.54], [9.392, 4.263, 10.631], [0.859, 2.048, 1.386], [10.104, 1.761, 9.847], [6.86, 7.676, 1.332], [4.377, 9.647, 8.427], [4.227, 1.475, 1.111], [7.102, 9.279, 6.307], [7.507, 8.548, 9.008], [2.914, 6.063, 4.402], [1.279, 3.7, 9.108], [0.441, 10.162, 1.941], [3.234, 5.304, 8.262], [10.02, 8.7, 7.181]], "Sn": [[2.556, 5.446, 6.277], [10.432, 5.817, 3.609], [6.523, 6.606, 8.361], [7.34, 10.356, 8.077], [3.832, 8.916, 10.205], [1.75, 5.762, 9.495], [8.697, 7.906, 5.909], [8.214, 2.598, 9.976], [7.946, 8.473, 2.857], [2.535, 5.364, 2.3], [0.329, 3.284, 10.792], [3.029, 10.746, 4.808], [5.487, 6.3, 0.765]], "Zn": [[7.089, 5.239, 3.866], [0.773, 2.512, 3.421], [3.798, 8.322, 7.155], [7.17, 9.195, 0.027], [5.751, 8.092, 5.233], [9.834, 8.114, 9.013], [0.77, 8.28, 6.184], [9.706, 1.433, 5.927], [4.35, 0.635, 7.697], [10.552, 0.297, 8.439], [10.671, 10.258, 3.792], [5.259, 1.075, 10.239]]}}, "run_times": ["r²SCAN response to a field in our DFT code, 4 runs (98 to 100 atoms): 28 to 35 s each on one H100."]}